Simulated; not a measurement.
{"material": "amorphous SiO₂/largely crystalline HfO₂ with an oxide layer of 75% Ti and 25% Dy", "family": "dipole layers between amorphous silica and largely crystalline hafnia", "design": {"dopant": "Dy", "codopant": "Ti", "share": 75}, "added_cations_1e14_per_cm2": {"Dy": 1.81, "Ti": 5.44}, "method": "Learned potentials made this structure. NEP89 quenched the two films, and PET-MAD relaxed them, and then, with every mass set to 25 u, melted the middle of the stack at 5000 K, held it at 3200 K for 4.5 ps, cooled it to 1400 K in 9 ps and then to 100 K, and relaxed it. r²SCAN in our DFT code at 500 eV (PAW, Γ point, dipole correction) then relaxed it for up to 12 steps, towards 0.12 eV/Å. Atoms tagged 0 stayed where the potentials put them, and those tagged 2 moved as one body. The undoped stacks' and crystalline oxides' values were calculated beforehand in our DFT code, with the same PAW files. A threshold shift is the vacuum step of a blank, which is the same stack with a layer of HfO₂, less this stack's. The learned potential is poor for open 4f shells, so it melted Y in place of Dy, and only the DFT relaxation tells the two apart. There Dy is trivalent, with its 4f electrons held in the core, so their levels are left out of the gap.", "check_against_measurements": "This method missed its check: for six elements, differences between mean shifts were 0.32 V off, where 0.25 was allowed and predicting no change gives 0.44. That supports a large change's direction, and not its size. The other quantities are unchecked. Measured with Dy alone, in other stacks: about −0.25 V from a 1 nm cap, of which an unknown share reached the interface (Van Elshocht et al., Journal of Vacuum Science and Technology B 27, 209, 2009). Measured with Ti alone, in other stacks: about +0.25 V for 1 nm of its oxide (Maeng et al., Applied Physics Letters 96, 082905, 2010).", "limits": "There is no silicon channel, gate metal or fixed charge, and the layer was put at the interface by hand. The potentials have no explicit long-range electrostatics. PET-MAD's energies favour large dipoles more than r²SCAN's do, so it probably exaggerates differences between layers. The slab's free faces can set its gap. The melt's height is fixed by an assumed volume for each oxide, which the added thickness mostly repeats.", "note": "This is one small glass. Its step scatters from glass to glass by 0.6 to 1.2 V, depending on the layer, so only the mean of many is a prediction. A state's shares are as our DFT code divides it among the atoms, and another division would give other shares.", "caution": "Some of these results are doubtful; see the notes after them.", "zero_of_the_shifts": "The blank only adds HfO₂ to HfO₂, which should shift nothing, yet its vacuum step lies 0.26 ± 0.05 V from that of the stack with no layer, for an unknown cause. So the zero of these shifts is unsure by about that much, and those from the blank were mostly more negative than the measured ones. This layer's mean shift is negative from the blank and positive from the stack with no layer, so the calculation doesn't show which way it moves a threshold.", "threshold_shift_of_all_cells_V": {"mean": -0.011, "standard_error": 0.064, "cells": 127, "mean_from_the_stack_with_no_layer": 0.257}, "r2SCAN": {"vacuum_step_hafnia_less_silica_eV": -0.99, "slab_gap_eV": 3.149, "highest_filled_state_shares": {"O": 0.96, "Si": 0.0, "Hf": 0.04, "Ti": 0.0, "Dy": 0.0}, "lowest_empty_state_shares": {"O": 0.2, "Si": 0.0, "Hf": 0.04, "Ti": 0.76, "Dy": 0.0}, "threshold_shift_V": -0.433, "largest_force_left_eV_per_angstrom": 0.095, "dopants": {"Dy": {"effective_coordination_number": 5.99, "oxygen_bond_angstrom": 2.317, "share_of_its_oxygens_on_Si": 0.64, "share_of_its_oxygens_on_Hf": 0.57}, "Ti": {"effective_coordination_number": 4.06, "oxygen_bond_angstrom": 1.846, "share_of_its_oxygens_on_Si": 0.41, "share_of_its_oxygens_on_Hf": 0.59}}, "Si_O_Si_bridges": 40, "oxygens_on_one_Si": 16, "O_O_bonds": 0}, "structure_from_the_learned_potentials": {"cell_angstrom": [10.5, 10.5, 29.0], "elements": "O O Si O O O O O O Si Si O Si Si Si O O O Si O O O Si O O O Si Si O O Si O O O Si O Si O O Si O O O O O Si O Si O Si Si O O Si Si Si O O O O O Si O O O O Si Si O O O O Hf Hf O Hf O O Hf O Hf O O Hf Hf O Hf O Hf O O O O O O Hf O O O O O Hf O Hf O O Hf Hf O O Hf O O O O O O O O O Hf O O O O Hf O O Hf Hf Hf O O Hf O Hf Hf O O O O O Hf O O O O O O O Ti O O O Ti Ti Dy Dy O Ti O O O Ti Ti O O", "tags": "10000100011111010100010000011110100100011101110110011100100100010010101011121212111122212122221111112211112121212221212212112212111122222222112211111111111111111111111", "positions_angstrom": [[5.197, 4.49, 10.115], [2.27, 1.735, 8.359], [4.449, 5.534, 6.161], [8.019, 7.15, 5.168], [8.524, 3.012, 6.393], [10.126, 6.98, 10.112], [5.318, 6.712, 5.42], [0.569, 9.319, 8.609], [6.514, 10.289, 7.659], [2.742, 0.718, 9.56], [1.566, 6.191, 12.797], [5.786, 8.522, 9.629], [4.295, 2.957, 13.422], [0.634, 0.487, 12.001], [6.81, 8.898, 8.476], [8.635, 6.16, 12.693], [5.598, 1.404, 5.796], [8.331, 9.052, 9.158], [6.651, 0.181, 6.061], [6.735, 7.722, 7.366], [9.37, 0.597, 7.812], [6.214, 4.091, 16.812], [8.494, 4.187, 7.506], [1.124, 5.967, 8.284], [9.398, 8.479, 6.859], [2.342, 7.92, 7.137], [1.857, 1.486, 6.771], [9.597, 3.679, 10.127], [4.11, 1.238, 10.235], [2.782, 6.514, 13.829], [7.962, 4.805, 12.166], [7.057, 4.287, 8.206], [4.922, 9.179, 18.23], [2.818, 5.676, 6.067], [5.484, 4.293, 8.551], [3.0, 2.869, 14.411], [4.62, 2.615, 6.294], [8.17, 0.663, 5.624], [8.886, 5.684, 7.089], [5.46, 8.221, 11.186], [0.952, 4.774, 13.318], [4.601, 6.826, 11.323], [1.88, 10.378, 6.539], [0.498, 7.416, 13.007], [0.496, 4.417, 10.397], [0.829, 5.952, 9.938], [4.791, 5.529, 7.756], [3.766, 6.471, 15.135], [4.768, 9.601, 11.718], [1.972, 9.331, 7.772], [1.638, 6.504, 6.818], [8.344, 4.615, 10.619], [9.576, 10.479, 11.707], [4.986, 5.249, 11.52], [9.27, 1.555, 6.489], [6.573, 7.714, 5.746], [1.921, 6.254, 11.178], [0.367, 1.914, 6.212], [4.869, 4.063, 5.561], [6.618, 1.023, 11.136], [4.868, 2.918, 7.895], [9.285, 6.987, 6.207], [3.149, 9.836, 8.764], [6.389, 5.303, 12.345], [9.59, 3.572, 8.534], [6.321, 9.27, 5.274], [5.048, 0.691, 11.428], [9.541, 9.507, 8.115], [1.628, 0.384, 10.704], [3.066, 2.214, 5.974], [4.079, 4.208, 12.399], [0.346, 6.641, 5.816], [3.088, 5.616, 18.317], [8.582, 7.728, 19.875], [10.096, 2.028, 20.36], [3.169, 0.778, 22.294], [7.368, 10.187, 16.655], [8.419, 9.87, 21.816], [5.176, 7.674, 19.702], [6.668, 7.464, 23.829], [6.485, 0.021, 14.986], [8.762, 8.532, 13.835], [8.436, 6.544, 18.162], [6.897, 5.154, 18.371], [10.169, 6.025, 22.306], [3.165, 4.651, 23.779], [8.422, 3.361, 23.402], [5.247, 1.513, 18.133], [4.92, 8.612, 23.4], [5.176, 6.333, 18.204], [1.42, 7.142, 22.013], [4.918, 1.896, 22.009], [4.919, 7.144, 22.011], [3.167, 9.902, 23.762], [2.373, 9.922, 17.564], [6.715, 0.078, 18.442], [3.552, 7.908, 15.943], [0.918, 1.943, 18.023], [0.851, 2.021, 12.489], [8.395, 1.411, 18.392], [10.167, 7.464, 23.828], [3.169, 6.025, 22.306], [3.142, 1.618, 20.209], [1.422, 2.606, 19.758], [8.138, 2.586, 15.802], [10.008, 6.299, 20.225], [6.668, 6.028, 22.303], [4.968, 2.502, 19.843], [10.173, 2.211, 23.822], [3.929, 3.776, 18.605], [8.419, 8.615, 23.4], [3.401, 6.686, 20.019], [8.424, 4.62, 21.823], [1.423, 1.895, 22.004], [1.414, 9.867, 21.815], [6.682, 1.224, 20.243], [6.671, 9.907, 23.772], [9.85, 8.98, 19.028], [4.924, 9.868, 21.816], [10.174, 4.654, 23.78], [0.8, 8.757, 17.743], [3.169, 2.208, 23.829], [4.606, 0.447, 15.774], [4.581, 1.514, 12.75], [4.915, 4.618, 21.823], [4.918, 3.361, 23.404], [6.649, 3.686, 19.71], [6.67, 4.654, 23.774], [10.287, 5.49, 18.329], [7.022, 7.044, 13.925], [9.844, 2.629, 16.924], [0.312, 2.239, 15.209], [8.418, 7.144, 22.011], [10.171, 0.776, 22.296], [6.669, 2.214, 23.825], [1.419, 8.611, 23.4], [6.669, 0.778, 22.297], [3.172, 7.462, 23.832], [10.168, 9.905, 23.771], [8.42, 1.895, 22.009], [6.934, 8.928, 19.624], [8.92, 3.907, 18.671], [1.422, 3.36, 23.402], [1.419, 4.616, 21.82], [7.779, 5.538, 15.093], [0.99, 10.064, 13.3], [1.352, 6.857, 17.916], [5.486, 3.106, 14.522], [3.383, 5.294, 16.259], [7.99, 3.392, 12.992], [7.182, 3.865, 15.09], [10.41, 4.477, 16.654], [5.247, 6.261, 14.571], [1.467, 4.511, 19.059], [8.334, 2.475, 19.843], [3.896, 9.51, 16.743], [4.352, 2.903, 16.524], [9.064, 8.078, 11.52], [9.322, 2.281, 10.818], [1.164, 3.052, 13.914], [0.143, 8.729, 15.947], [6.854, 7.985, 11.954], [6.147, 8.714, 14.586], [8.172, 1.436, 12.038], [10.486, 8.765, 14.162], [6.743, 6.421, 20.19], [7.7, 0.793, 13.626]]}, "structure_after_r2SCAN": {"cell_angstrom": [10.5, 10.5, 29.0], "elements": "O O Si O O O O O O Si Si O Si Si Si O O O Si O O O Si O O O Si Si O O Si O O O Si O Si O O Si O O O O O Si O Si O Si Si O O Si Si Si O O O O O Si O O O O Si Si O O O O Hf Hf O Hf O O Hf O Hf O O Hf Hf O Hf O Hf O O O O O O Hf O O O O O Hf O Hf O O Hf Hf O O Hf O O O O O O O O O Hf O O O O Hf O O Hf Hf Hf O O Hf O Hf Hf O O O O O Hf O O O O O O O Ti O O O Ti Ti Dy Dy O Ti O O O Ti Ti O O", "tags": "10000100011111010100010000011110100100011101110110011100100100010010101011121212111122212122221111112211112121212221212212112212111122222222112211111111111111111111111", "positions_angstrom": [[5.2, 4.534, 10.108], [2.27, 1.735, 8.359], [4.449, 5.534, 6.161], [8.019, 7.15, 5.168], [8.524, 3.012, 6.393], [10.234, 7.055, 10.136], [5.318, 6.712, 5.42], [0.569, 9.319, 8.609], [6.514, 10.289, 7.659], [2.819, 0.742, 9.544], [1.712, 6.327, 12.769], [5.802, 8.591, 9.654], [4.453, 3.125, 13.446], [0.753, 0.599, 11.996], [6.81, 8.898, 8.476], [8.719, 6.324, 12.64], [5.598, 1.404, 5.796], [8.336, 9.05, 9.157], [6.651, 0.181, 6.061], [6.735, 7.722, 7.366], [9.37, 0.597, 7.812], [6.447, 4.429, 16.785], [8.494, 4.187, 7.506], [1.124, 5.967, 8.284], [9.398, 8.479, 6.859], [2.342, 7.92, 7.137], [1.857, 1.486, 6.771], [9.688, 3.76, 10.111], [4.206, 1.258, 10.194], [2.901, 6.723, 13.814], [8.072, 4.952, 12.119], [7.057, 4.287, 8.206], [5.241, 9.576, 18.168], [2.818, 5.676, 6.067], [5.484, 4.293, 8.551], [3.179, 3.025, 14.461], [4.62, 2.615, 6.294], [8.17, 0.663, 5.624], [8.886, 5.684, 7.089], [5.529, 8.332, 11.228], [1.117, 4.913, 13.306], [4.69, 6.93, 11.342], [1.88, 10.378, 6.539], [0.623, 7.538, 12.929], [0.592, 4.476, 10.38], [0.917, 6.015, 9.945], [4.791, 5.529, 7.756], [3.947, 6.73, 15.072], [4.839, 9.715, 11.768], [1.972, 9.331, 7.772], [1.638, 6.504, 6.818], [8.456, 4.719, 10.578], [9.708, 10.58, 11.695], [5.07, 5.349, 11.499], [9.27, 1.555, 6.489], [6.573, 7.714, 5.746], [2.053, 6.317, 11.144], [0.367, 1.914, 6.212], [4.869, 4.063, 5.561], [6.715, 1.098, 11.191], [4.868, 2.918, 7.895], [9.285, 6.987, 6.207], [3.149, 9.836, 8.764], [6.497, 5.374, 12.247], [9.59, 3.572, 8.534], [6.321, 9.27, 5.274], [5.128, 0.8, 11.441], [9.541, 9.507, 8.115], [1.73, 0.446, 10.706], [3.066, 2.214, 5.974], [4.159, 4.368, 12.435], [0.346, 6.641, 5.816], [3.4, 6.047, 18.276], [8.918, 8.177, 19.774], [10.45, 2.514, 20.283], [3.527, 1.341, 22.242], [7.808, 10.537, 16.734], [8.777, 10.432, 21.763], [5.517, 8.101, 19.634], [7.026, 8.028, 23.776], [6.892, 0.238, 15.079], [8.943, 8.705, 13.805], [8.754, 6.977, 18.068], [7.211, 5.583, 18.279], [10.526, 6.588, 22.253], [3.523, 5.214, 23.727], [8.78, 3.924, 23.35], [5.561, 1.933, 18.102], [5.278, 9.175, 23.347], [5.495, 6.745, 18.134], [1.778, 7.704, 21.961], [5.275, 2.459, 21.956], [5.277, 7.707, 21.958], [3.525, 10.465, 23.71], [2.705, 10.328, 17.341], [7.033, 0.528, 18.445], [3.79, 8.16, 15.892], [1.279, 2.408, 17.964], [0.988, 2.129, 12.496], [8.729, 1.87, 18.372], [10.525, 8.027, 23.776], [3.527, 6.588, 22.253], [3.49, 2.054, 20.161], [1.786, 3.068, 19.7], [8.4, 2.92, 15.81], [10.346, 6.788, 20.147], [7.026, 6.591, 22.25], [5.301, 2.959, 19.794], [10.531, 2.774, 23.77], [4.201, 4.194, 18.596], [8.777, 9.178, 23.348], [3.746, 7.131, 19.971], [8.782, 5.183, 21.77], [1.781, 2.458, 21.951], [1.772, 10.43, 21.763], [7.034, 1.714, 20.196], [7.029, 10.47, 23.719], [10.19, 9.42, 18.911], [5.282, 10.431, 21.764], [10.532, 5.216, 23.728], [1.136, 9.165, 17.636], [3.527, 2.771, 23.776], [5.018, 0.733, 15.738], [4.679, 1.704, 12.713], [5.272, 5.18, 21.771], [5.276, 3.924, 23.352], [6.962, 4.161, 19.648], [7.027, 5.217, 23.721], [10.604, 5.932, 18.249], [7.211, 7.282, 13.96], [10.133, 3.025, 16.918], [0.498, 2.444, 15.212], [8.775, 7.707, 21.959], [10.529, 1.339, 22.243], [7.027, 2.777, 23.772], [1.777, 9.174, 23.348], [7.027, 1.342, 22.245], [3.529, 8.024, 23.779], [10.526, 10.468, 23.718], [8.778, 2.458, 21.957], [7.252, 9.388, 19.616], [9.227, 4.368, 18.62], [1.78, 3.923, 23.349], [1.777, 5.179, 21.768], [7.997, 5.8, 15.103], [1.161, 10.183, 13.283], [1.69, 7.283, 17.87], [5.677, 3.344, 14.495], [3.646, 5.571, 16.228], [8.16, 3.566, 12.976], [7.386, 4.125, 15.081], [10.724, 4.855, 16.602], [5.403, 6.533, 14.43], [1.769, 4.964, 19.009], [8.669, 2.959, 19.807], [4.249, 9.793, 16.631], [4.574, 3.26, 16.523], [9.177, 8.22, 11.498], [9.459, 2.364, 10.818], [1.356, 3.193, 13.893], [0.374, 8.902, 15.907], [6.935, 8.149, 11.994], [6.473, 8.914, 14.842], [8.3, 1.579, 12.025], [10.676, 8.883, 14.126], [7.099, 6.875, 20.109], [8.029, 0.994, 13.661]]}, "notes_on_the_results": {"known_limit": "Where our DFT code holds a lanthanide's 4f shell in the core, it uses pslibrary's PAW files with an added f projector. That projector was set by agreement with VASP, so a repeat in VASP isn't wholly independent. "}, "run_times": ["melt and quench of 2 cells with the learned potential PET-MAD, 64 runs (167 atoms): 2,048 to 5,146 s each on 4 vCPUs (AMD EPYC, Intel Xeon).", "r²SCAN relaxation in our DFT code, 127 runs (167 atoms): 100 to 1,174 s each on 16 vCPUs (AMD EPYC, Intel Xeon).", "HSE06 single point in our DFT code, 4 runs (167 atoms): 507 to 1,115 s each on 16 vCPUs (AMD EPYC, Intel Xeon)."]}